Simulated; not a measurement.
{"subject": "A step of wet etching: the Si–Ge bond of Si(GeH₃)(OH)₂–GeH₃, attacked in water by HO₂⁻, keeping its O–O bond, with 3 further water molecules", "context": "The cluster is a free molecule that stands for one site of SiGe, with no lattice to hold it. The etchant is met in the SC-1 clean. Clusters and etchants are crossed systematically, so this needn't be a workable etch, and one step's rate isn't a film's etch rate.", "cluster_smiles": "O[Si:1](O)([GeH3])[GeH3:2]", "etchant_smiles": "[O-:3]O", "numbered_atoms": "1 is the centre, 2 leaves it, and 3 or an atom like it attacks. Protons on N, O, S and halogens are free to move, so the names are of the starting forms.", "total_charge": -1, "method": {"search": "A learned potential (OrbMol-v2), with a correction for the solvent that we fitted to DFT, searched at random for the complexes, intermediates and saddles, with protons passing directly or by way of the other molecules. It kept only paths on which the named etchant breaks the named bond, though a water may bind the centre too, and which leave the cluster's other bonds whole. So an attack by another of the molecules, on another bond or on a capping group may be faster. Most of that search ran on a quicker network that we taught to copy the potential, which then refined the lowest. All structures are closed shells, so no path by way of radicals, or of the solid's own electrons and holes, was searched.", "structures_and_vibrations": "B3LYP-D4 in PySCF, in a C-PCM continuum of water with SMD's radii (but at least 2 Å for metals), then converged the lowest candidates, followed each saddle downhill to both its ends by relaxations in short steps, and gave the vibrations, by differences of its forces. Its basis is def2-SVP on H to F, and def2-TZVP on heavier atoms without the main groups' f functions, with diffuse functions on N, chalcogens and halogens. Every structure, vibration and energy here is from DFT or beyond. ", "energies": "Final energies are single points by PySCF, in the def2-TZVPD basis with density fitting, in SMD's continuum of water at 25 °C, with SMD18's radii for Br and I and at least 2 Å for each metal. Elements past Kr have def2's scalar-relativistic core potentials, and there is no other relativity, no spin–orbit coupling and no counterpoise correction. The second continuum is C-PCM, with 1.2 times the van der Waals radii (1.32 Å for H, and at least 2.4 Å for metals) and no surface tensions. The values in a vacuum are on the same structures. There most ions with two or more negative charges don't bind their last electrons, which only the basis holds in. CCSD(T) is a composite estimate of its basis limit in a vacuum, with ωB97M-V's solvation energy added: Hartree–Fock in quadruple zeta, MP2's correlation extrapolated from triple and quadruple zeta (both by PySCF), and Psi4's DLPNO-CCSD(T) less its local MP2 in triple zeta, with its normal cut-offs, but for a tight one on pairs and looser ones on triples. The bases are jun-cc-pV(n+d)Z for H, B to F and Al to Cl, cc-pwCVnZ for the d block, and aug-cc-pwCVnZ less its highest diffuse shell for the heavier p block, with core potentials from Cu on. The d block's outer cores and the heavier p block's d shells are correlated, and other cores are frozen. On 14 small reactions of ours, the local approximation was 0.014 eV (0.6% of their mean size) from canonical CCSD(T) on average, and at most 0.04 eV (3%), and bound every complex a little too weakly.", "charges_and_bond_orders": "Charges, Wiberg's bond orders (both in intrinsic atomic orbitals) and frontier levels are ωB97M-V's in SMD. Atoms are numbered by their lines in that point's own structure, and angles are in degrees.", "free_energies": "A free energy adds to each method's energy the zero-point and thermal terms of a rigid rotor and harmonic oscillator, with Grimme's free-rotor entropy for soft modes, at 1 mol/L. Each state is the lowest arrangement that was found for it, with no symmetry number or entropy of conformers, so values are for one bond. Changes of conformer and of hydrogen bonds, the moves of protons away from an intermediate's centre or within the reactants' and products' complexes, and a metal's uptake of water are all taken to be fast.", "barriers_and_rates": "The barrier is the largest rise in free energy along the path, from the separate reactants, their complex, or any intermediate that is reached before that rise's top. B3LYP-D4, with estimated thermal terms, judges which minima off the path are so reached. But where such a minimum seemed deep enough to raise the barrier, and its way in lay within about 30 kJ/mol of that top, ωB97M-V at 25 °C settles it for all methods. Every method's barrier is along the path that is lowest by ωB97M-V, which needn't be its own lowest. Rates are Eyring's, with no tunnelling or recrossing. The continuum is that of pure water at 25 °C at every temperature, which is a rough stand-in for a hot or concentrated bath, and its own entropy is counted in the energy. Bringing molecules together costs a gas's entropy here, so a barrier from the separate reactants probably grows too fast with temperature, by roughly 15 kJ/mol in 100 K, and these rates give no reliable activation energy."}, "known_errors": "These calculations missed their check against measurements, in every method. On 31 measured rates of molecules in water, ωB97M-V's barriers are 13 kJ/mol (17%) off on average, which is over a hundredfold in rate. It orders 49 of 53 clearly different pairs of molecules' rates rightly, but its differences are about as far off as the measured ones are large. Against 19 etch rates of Si, Ge and their compounds, each taken as one site's barrier, it's 27 kJ/mol (30%) off, and orders only 16 of 21 clear pairs rightly, so it doesn't predict selectivities. Its 22 activation energies are 30 kJ/mol (51%) too low on average. No molecule tested an oxidation, fluoride's attack on Si, or any bond of Si or Ge but Si–O, and nothing tested HfO₂, ZrO₂, a low-k film or any III–V compound but AlN. For bonds of Ge, ωB97M-V rightly makes SiGe slower than Si in TMAH, but with a barrier 40 kJ/mol (46%) too high. That of Ge in H₂O₂ is 57 (83%) too high, which wrongly makes it slower than Si there, though it really etches far faster. In our own tests, three new searches in place of the one, with an earlier and less thorough way of following them up, moved 102 barriers by 4 kJ/mol (6%) on average, 13 of them by over 10, and by at most 26. Converging and vibrating the structures again in a triple-zeta basis on every atom moved 21 smaller cases' barriers by 1.2 kJ/mol (1.4%) on average, and by at most 4. The forces leave out the grid's response. Adding it, on a finer grid, moved 34 structures' free energies by 0.3 kJ/mol on average (0.4% of a typical barrier), and by at most 3.", "separate_reactants": {"about": "The zero of every level is the cluster alone at 1 mol/L, and the etchant together with its waters at 1 mol/L, each in the continuum. The etchant's waters are arranged as in a further search, for forms with fewer hydrogen bonds, whose softer vibrations lower the free energy. ", "cluster": {"centre": "Si2", "centre's_charge": 1.14, "centre's_neighbours": [{"atoms": "Si2–Ge5", "group": "GeH₃, which leaves", "length_ang": 2.399, "bond_order": 0.91, "charge": 0.15}, {"atoms": "Si2–O1", "group": "OH", "length_ang": 1.664, "bond_order": 0.75, "charge": -0.91, "hydrogen_bonds_accepted": 0, "angle_from_the_leaving_atom": 110}, {"atoms": "Si2–O3", "group": "OH", "length_ang": 1.664, "bond_order": 0.75, "charge": -0.91, "hydrogen_bonds_accepted": 0, "angle_from_the_leaving_atom": 110}, {"atoms": "Si2–Ge4", "group": "GeH₃", "length_ang": 2.386, "bond_order": 0.94, "charge": 0.19, "angle_from_the_leaving_atom": 115}], "highest_filled_eV": -9.09, "lowest_empty_eV": 0.843}, "etchant_with_its_waters": {"molecules": "HO₂⁻ + 3 H₂O", "highest_filled_eV": -8.871, "imaginary_modes_counted_as_real_per_cm": ["54i"]}}, "mechanism": "associative: the centre takes a new group, and the bond breaks afterwards", "lowest_path_found": [{"point": "the reactants' complex", "molecules": "Ge₂SiH₇O₂⁻ + H₂O₂ + 3 H₂O", "free_energy_at_25_C_kJ_per_mol": {"ωB97M-V": -3.1, "PBE0-D3(BJ)": -8.9, "r²SCAN-D4": -12.6, "LC-ωPBE-D3(BJ)": 0.3, "ωB97M-V in C-PCM": -9.9}, "energy_without_thermal_terms_by_ωB97M-V_kJ_per_mol": -82.4, "centre": "Si2", "centre's_charge": 1.17, "centre's_neighbours": [{"atoms": "Si2–Ge5", "group": "GeH₃, which leaves", "length_ang": 2.404, "bond_order": 0.89, "charge": 0.13}, {"atoms": "Si2–O1", "group": "O", "length_ang": 1.611, "bond_order": 0.91, "charge": -1.02, "hydrogen_bonds_accepted": 3, "angle_from_the_leaving_atom": 113}, {"atoms": "Si2–O3", "group": "OH", "length_ang": 1.674, "bond_order": 0.72, "charge": -0.94, "hydrogen_bonds_accepted": 0, "angle_from_the_leaving_atom": 105}, {"atoms": "Si2–Ge4", "group": "GeH₃", "length_ang": 2.414, "bond_order": 0.86, "charge": 0.1, "angle_from_the_leaving_atom": 109}]}, {"point": "saddle 1", "what": "Between the two ends of its descents, Si2–O6 forms.", "unstable_mode_per_cm": "110i", "that_mode_mostly_changes": ["Si2–O6"], "free_energy_at_25_C_kJ_per_mol": {"ωB97M-V": 32.6, "PBE0-D3(BJ)": 36.8, "r²SCAN-D4": 26.6, "LC-ωPBE-D3(BJ)": 44.0, "ωB97M-V in C-PCM": 22.1}, "energy_without_thermal_terms_by_ωB97M-V_kJ_per_mol": -52.9, "centre": "Si2", "centre's_charge": 1.19, "centre's_neighbours": [{"atoms": "Si2–Ge5", "group": "GeH₃, which leaves", "length_ang": 2.421, "bond_order": 0.85, "charge": 0.1}, {"atoms": "Si2–O1", "group": "OH", "length_ang": 1.669, "bond_order": 0.74, "charge": -0.92, "hydrogen_bonds_accepted": 0, "angle_from_the_leaving_atom": 97}, {"atoms": "Si2–O3", "group": "OH", "length_ang": 1.657, "bond_order": 0.76, "charge": -0.92, "hydrogen_bonds_accepted": 0, "angle_from_the_leaving_atom": 98}, {"atoms": "Si2–Ge4", "group": "GeH₃", "length_ang": 2.397, "bond_order": 0.88, "charge": 0.13, "angle_from_the_leaving_atom": 104}, {"atoms": "Si2–O6", "group": "O(O)", "length_ang": 2.378, "bond_order": 0.18, "charge": -0.53, "hydrogen_bonds_accepted": 2, "angle_from_the_leaving_atom": 177}]}, {"point": "intermediate 1", "what": "an adduct", "molecules": "Ge₂SiH₉O₄⁻ + 3 H₂O", "free_energy_at_25_C_kJ_per_mol": {"ωB97M-V": 3.1, "PBE0-D3(BJ)": 7.1, "r²SCAN-D4": -5.3, "LC-ωPBE-D3(BJ)": 21.8, "ωB97M-V in C-PCM": -11.8}, "energy_without_thermal_terms_by_ωB97M-V_kJ_per_mol": -77.5, "centre": "Si2", "centre's_charge": 1.3, "centre's_neighbours": [{"atoms": "Si2–Ge5", "group": "GeH₃, which leaves", "length_ang": 2.515, "bond_order": 0.71, "charge": -0.0}, {"atoms": "Si2–O1", "group": "OH", "length_ang": 1.681, "bond_order": 0.71, "charge": -0.94, "hydrogen_bonds_accepted": 0, "angle_from_the_leaving_atom": 90}, {"atoms": "Si2–O3", "group": "OH", "length_ang": 1.693, "bond_order": 0.69, "charge": -0.92, "hydrogen_bonds_accepted": 0, "angle_from_the_leaving_atom": 89}, {"atoms": "Si2–Ge4", "group": "GeH₃", "length_ang": 2.443, "bond_order": 0.79, "charge": 0.08, "angle_from_the_leaving_atom": 91}, {"atoms": "Si2–O6", "group": "O(O)", "length_ang": 1.822, "bond_order": 0.5, "charge": -0.55, "hydrogen_bonds_accepted": 1, "angle_from_the_leaving_atom": 173}]}, {"point": "saddle 2", "what": "Between the two ends of its descents, Si2–Ge5 breaks.", "unstable_mode_per_cm": "80i", "that_mode_mostly_changes": ["Si2–Ge5"], "free_energy_at_25_C_kJ_per_mol": {"ωB97M-V": 9.0, "PBE0-D3(BJ)": 15.7, "r²SCAN-D4": 6.1, "LC-ωPBE-D3(BJ)": 34.7, "ωB97M-V in C-PCM": -1.8}, "energy_without_thermal_terms_by_ωB97M-V_kJ_per_mol": -69.7, "centre": "Si2", "centre's_charge": 1.45, "centre's_neighbours": [{"atoms": "Si2–Ge5", "group": "GeH₃, which leaves", "length_ang": 3.128, "bond_order": 0.28, "charge": -0.32}, {"atoms": "Si2–O1", "group": "OH", "length_ang": 1.658, "bond_order": 0.74, "charge": -0.9, "hydrogen_bonds_accepted": 0, "angle_from_the_leaving_atom": 83}, {"atoms": "Si2–O3", "group": "OH", "length_ang": 1.67, "bond_order": 0.7, "charge": -0.88, "hydrogen_bonds_accepted": 1, "angle_from_the_leaving_atom": 83}, {"atoms": "Si2–Ge4", "group": "GeH₃", "length_ang": 2.383, "bond_order": 0.89, "charge": 0.15, "angle_from_the_leaving_atom": 81}, {"atoms": "Si2–O6", "group": "O(O)", "length_ang": 1.72, "bond_order": 0.61, "charge": -0.55, "hydrogen_bonds_accepted": 1, "angle_from_the_leaving_atom": 176}]}, {"point": "intermediate 2", "what": "an intermediate with the bond broken and a new group on the centre", "molecules": "GeSiH₆O₄ + GeH₃⁻ + 3 H₂O", "free_energy_at_25_C_kJ_per_mol": {"ωB97M-V": -10.3, "PBE0-D3(BJ)": -4.3, "r²SCAN-D4": -14.4, "LC-ωPBE-D3(BJ)": 16.9, "ωB97M-V in C-PCM": -22.5}, "energy_without_thermal_terms_by_ωB97M-V_kJ_per_mol": -86.1, "centre": "Si2", "centre's_charge": 1.55, "centre's_neighbours": [{"atoms": "Si2–Ge5", "group": "GeH₃, which leaves", "length_ang": 4.647, "bond_order": 0, "charge": -0.35}, {"atoms": "Si2–O1", "group": "OH", "length_ang": 1.642, "bond_order": 0.75, "charge": -0.9, "hydrogen_bonds_accepted": 1, "angle_from_the_leaving_atom": 58}, {"atoms": "Si2–O3", "group": "OH", "length_ang": 1.628, "bond_order": 0.81, "charge": -0.93, "hydrogen_bonds_accepted": 0, "angle_from_the_leaving_atom": 122}, {"atoms": "Si2–Ge4", "group": "GeH₃", "length_ang": 2.378, "bond_order": 0.91, "charge": 0.15, "angle_from_the_leaving_atom": 126}, {"atoms": "Si2–O6", "group": "O(O)", "length_ang": 1.694, "bond_order": 0.63, "charge": -0.58, "hydrogen_bonds_accepted": 0, "angle_from_the_leaving_atom": 52}]}, {"point": "saddle 3", "what": "Between the two ends of its descents, H11 moves from O1 to Ge5.", "unstable_mode_per_cm": "1391i", "that_mode_mostly_changes": ["O1–H11", "Ge5–H11"], "free_energy_at_25_C_kJ_per_mol": {"ωB97M-V": 6.8, "PBE0-D3(BJ)": 8.0, "r²SCAN-D4": -9.3, "LC-ωPBE-D3(BJ)": 26.4, "ωB97M-V in C-PCM": -7.8}, "energy_without_thermal_terms_by_ωB97M-V_kJ_per_mol": -60.2, "centre": "Si2", "centre's_charge": 1.52, "centre's_neighbours": [{"atoms": "Si2–Ge5", "group": "GeH₃, which leaves", "length_ang": 4.086, "bond_order": 0, "charge": -0.1}, {"atoms": "Si2–O1", "group": "OH", "length_ang": 1.615, "bond_order": 0.85, "charge": -0.99, "hydrogen_bonds_accepted": 1, "angle_from_the_leaving_atom": 43}, {"atoms": "Si2–O3", "group": "OH", "length_ang": 1.642, "bond_order": 0.79, "charge": -0.93, "hydrogen_bonds_accepted": 0, "angle_from_the_leaving_atom": 153}, {"atoms": "Si2–Ge4", "group": "GeH₃", "length_ang": 2.385, "bond_order": 0.89, "charge": 0.14, "angle_from_the_leaving_atom": 92}, {"atoms": "Si2–O6", "group": "O(O)", "length_ang": 1.704, "bond_order": 0.64, "charge": -0.58, "hydrogen_bonds_accepted": 0, "angle_from_the_leaving_atom": 81}], "other_changing_bonds": [{"atoms": "O1–H11", "length_ang": 1.272, "bond_order": 0.36}, {"atoms": "Ge5–H11", "length_ang": 1.826, "bond_order": 0.57}]}, {"point": "the products' complex", "molecules": "GeSiH₅O₄⁻ + GeH₄ + 3 H₂O", "free_energy_at_25_C_kJ_per_mol": {"ωB97M-V": -76.6, "PBE0-D3(BJ)": -62.2, "r²SCAN-D4": -79.9, "LC-ωPBE-D3(BJ)": -63.2, "ωB97M-V in C-PCM": -81.4}, "energy_without_thermal_terms_by_ωB97M-V_kJ_per_mol": -149.6, "centre": "Si2", "centre's_charge": 1.53, "centre's_neighbours": [{"atoms": "Si2–Ge5", "group": "GeH₄, which leaves", "length_ang": 4.528, "bond_order": 0, "charge": 0.39}, {"atoms": "Si2–O1", "group": "OH", "length_ang": 1.647, "bond_order": 0.75, "charge": -0.94, "hydrogen_bonds_accepted": 0}, {"atoms": "Si2–O3", "group": "O", "length_ang": 1.589, "bond_order": 0.98, "charge": -1.08, "hydrogen_bonds_accepted": 2}, {"atoms": "Si2–Ge4", "group": "GeH₃", "length_ang": 2.389, "bond_order": 0.86, "charge": 0.1}, {"atoms": "Si2–O6", "group": "O(O)", "length_ang": 1.721, "bond_order": 0.6, "charge": -0.58, "hydrogen_bonds_accepted": 0}]}], "barrier": {"at_25_C_kJ_per_mol": {"ωB97M-V": 35.7, "PBE0-D3(BJ)": 45.7, "r²SCAN-D4": 39.2, "ωB97M-V in C-PCM": 32.0}, "range_over_the_methods_kJ_per_mol": 13.7, "that_range_as_percent_of_ωB97M-V's_barrier": 38, "by_ωB97M-V_it_runs": "from the reactants' complex to saddle 1", "its_parts_by_ωB97M-V_kJ_per_mol": {"energy_in_a_vacuum": 11.8, "the_continuum": 17.7, "zero_point_energy": 0.6, "thermal_enthalpy": -3.4, "minus_T_times_entropy": 9.1}, "the_same_rise_by_the_structures'_B3LYP-D4_kJ_per_mol": 51.7}, "rates": [{"celsius": 25, "barrier_by_ωB97M-V_kJ_per_mol": 35.7, "log10_of_the_rate_per_second_with_1_mol_per_L_of_etchant": {"ωB97M-V": 6.5, "PBE0-D3(BJ)": 4.8, "r²SCAN-D4": 5.9, "LC-ωPBE-D3(BJ)": 5.1, "ωB97M-V in C-PCM": 7.2}, "log10_of_the_dilute_rate_constant_from_the_separate_reactants_by_ωB97M-V_L_per_mol_s": 7.1}, {"celsius": 80, "barrier_by_ωB97M-V_kJ_per_mol": 45.5, "log10_of_the_rate_per_second_with_1_mol_per_L_of_etchant": {"ωB97M-V": 6.1, "PBE0-D3(BJ)": 5.5, "r²SCAN-D4": 6.9, "LC-ωPBE-D3(BJ)": 4.4, "ωB97M-V in C-PCM": 7.7}}], "net_reaction": {"about": "That bond's reaction with the neutral reagent, between separate molecules in the continuum with no explicit water, each at 1 mol/L but for water, which is pure. Against eight measured equilibria, ωB97M-V's net reactions are 28 kJ/mol (109%) too favourable for the four in which HF replaces a borate's OH, and 6 (47%) off on average for the rest.", "smiles": "OO + O[Si](O)([GeH3])[GeH3] >> OO[Si](O)(O)[GeH3] + [GeH4]", "free_energy_at_25_C_kJ_per_mol": {"ωB97M-V": -86.6, "PBE0-D3(BJ)": -69.9, "r²SCAN-D4": -87.8, "LC-ωPBE-D3(BJ)": -74.7, "CCSD(T)": -83.8, "ωB97M-V in C-PCM": -90.4}, "energy_without_thermal_terms_by_ωB97M-V_kJ_per_mol": -83.5}, "starts_in_the_search": 9902, "series": ["Si–GeH₃, with OH or GeH₃ on the centre, in which what changes is the number of GeH₃ groups on the centre", "Si(GeH₃)–GeH₃, with H or OH on the centre, in which what changes is the number of OH groups on the centre", "Si(GeH₃)–GeH₃, with OH or F on the centre, in which what changes is the number of F groups on the centre", "M(OH)₂ with two M′H₃ groups, one of which leaves, in which what changes is the elements M and M′", "Si(GeH₃)(OH)₂–GeH₃ with each etchant"], "structures_ang": {"the separate cluster": ["O -1.335 -1.035 1.150", "Si -0.541 0.064 0.185", "O -1.574 1.255 -0.349", "Ge 1.015 1.164 1.622", "Ge 0.428 -1.064 -1.697", "H -1.884 -1.717 0.731", "H -2.167 1.060 -1.092", "H 0.290 1.842 2.804", "H 2.030 0.153 2.190", "H 1.793 2.245 0.845", "H 1.190 -0.071 -2.600", "H 1.421 -2.152 -1.238", "H -0.665 -1.744 -2.552"], "the reactants' complex": ["O 0.895 -0.299 -0.296", "Si -0.614 -0.095 -0.819", "O -1.544 -1.459 -0.537", "Ge -1.662 1.761 0.313", "Ge -0.725 0.257 -3.195", "O -0.232 -2.459 1.717", "O 1.126 -2.411 1.225", "O 2.887 -0.326 -2.068", "O -0.133 -0.377 3.394", "O 1.605 1.047 1.862", "H 1.098 -1.612 0.596", "H -1.272 -1.924 0.288", "H -0.763 3.023 0.339", "H -2.014 1.445 1.790", "H -2.990 2.191 -0.362", "H -0.099 1.614 -3.593", "H -2.177 0.266 -3.732", "H 0.039 -0.836 -3.983", "H 2.478 -0.608 -2.899", "H 0.495 0.206 2.890", "H 2.135 -0.321 -1.410", "H -0.986 0.083 3.342", "H -0.245 -1.721 2.397", "H 1.336 1.970 1.741", "H 1.363 0.588 1.001"], "saddle 1": ["O 1.685 -1.132 1.104", "Si 1.077 -0.559 -0.341", "O 1.060 1.069 -0.647", "Ge -0.731 -1.813 -1.293", "Ge 2.982 -1.122 -1.725", "O -0.710 0.017 1.117", "O -0.828 -0.989 2.164", "O -0.959 2.927 -0.147", "O -0.195 2.222 2.467", "O -2.940 0.941 0.093", "H 0.992 -1.202 1.794", "H 0.288 1.643 -0.426", "H -1.718 -0.892 -2.052", "H -0.261 -2.881 -2.316", "H -1.566 -2.576 -0.232", "H 4.306 -0.402 -1.339", "H 3.328 -2.637 -1.707", "H 2.763 -0.782 -3.226", "H -1.310 -1.714 1.727", "H -0.716 2.934 0.805", "H -1.756 2.351 -0.171", "H 0.764 2.295 2.582", "H -0.337 1.344 1.996", "H -3.073 0.467 -0.742", "H -2.143 0.491 0.514"], "intermediate 1": ["O -1.218 -1.077 -0.451", "Si -0.927 0.495 -0.970", "O -0.831 0.722 -2.645", "Ge -0.703 2.297 0.664", "Ge -3.406 0.893 -1.118", "O 0.883 0.412 -0.785", "O 1.571 -0.546 -1.675", "O 1.061 -2.627 0.010", "O 2.506 0.479 1.377", "O 2.222 -2.020 2.375", "H -0.437 -1.626 -0.221", "H 1.511 -1.383 -1.150", "H -1.489 3.541 0.164", "H -1.423 1.886 1.979", "H 0.686 2.839 1.105", "H -4.198 -0.158 -1.968", "H -4.187 0.884 0.239", "H -3.860 2.251 -1.752", "H 0.069 0.610 -2.992", "H 1.086 -3.569 -0.211", "H 1.510 -2.526 0.890", "H 2.205 1.215 1.931", "H 1.884 0.481 0.602", "H 2.376 -1.079 2.095", "H 3.106 -2.394 2.508"], "saddle 2": ["O -1.616 -1.903 -0.911", "Si -0.797 -0.621 -0.253", "O 0.161 0.237 -1.318", "Ge -1.613 0.475 1.700", "Ge -3.099 1.051 -1.553", "O 0.441 -1.487 0.570", "O 1.194 -2.407 -0.279", "O 2.495 1.356 -0.207", "O 2.082 0.047 2.230", "O 3.505 -1.128 -0.806", "H -2.391 -1.649 -1.436", "H 2.049 -1.913 -0.436", "H -1.489 2.001 1.517", "H -3.105 0.136 1.898", "H -0.870 0.097 3.009", "H -2.782 2.142 -2.669", "H -4.234 0.282 -2.364", "H -4.070 1.951 -0.677", "H -0.337 0.822 -1.910", "H 1.654 1.094 -0.639", "H 2.368 1.079 0.729", "H 1.470 0.446 2.868", "H 1.521 -0.577 1.717", "H 3.269 -0.184 -0.622", "H 4.192 -1.346 -0.158"], "intermediate 2": ["O -0.562 -0.778 0.663", "Si -1.279 0.698 0.716", "O -2.702 0.624 -0.071", "Ge -1.561 1.471 2.948", "Ge 2.774 0.036 -1.460", "O -0.385 1.812 -0.195", "O 0.922 1.970 0.433", "O 1.789 -1.316 1.781", "O -0.404 -1.937 -1.860", "O -2.605 -0.453 -2.519", "H -0.417 -1.597 -0.936", "H 2.072 -0.619 2.394", "H -0.257 1.287 3.749", "H -1.943 2.964 2.974", "H -2.674 0.673 3.656", "H 4.165 0.141 -2.236", "H 3.223 -1.234 -0.580", "H 2.065 -0.862 -2.586", "H 1.525 1.439 -0.193", "H 2.390 -1.230 1.013", "H -2.714 0.247 -0.998", "H 0.439 -1.602 -2.219", "H -1.784 -1.001 -2.418", "H -2.382 0.216 -3.184", "H 0.307 -0.945 1.131"], "saddle 3": ["O 0.433 0.724 -0.358", "Si -1.171 0.719 -0.548", "O -1.594 0.360 -2.093", "Ge -2.241 2.735 0.143", "Ge 1.492 0.889 2.547", "O -1.909 -0.394 0.509", "O -1.641 -1.774 0.110", "O -0.002 -1.491 -3.290", "O 0.710 -2.482 1.193", "O 1.751 -1.433 -1.149", "H 0.872 0.839 0.830", "H -1.028 -0.295 -2.583", "H -1.952 3.025 1.631", "H -1.709 3.931 -0.675", "H -3.773 2.685 -0.041", "H 2.945 1.403 2.868", "H 1.551 -0.522 3.262", "H 0.666 1.690 3.622", "H -0.799 -1.997 0.604", "H 0.423 -1.168 -4.099", "H 0.725 -1.554 -2.625", "H 0.986 -1.874 1.900", "H 1.230 -2.196 0.405", "H 1.341 -0.561 -0.876", "H 2.694 -1.256 -1.286"], "the products' complex": ["O -1.836 0.929 0.660", "Si -0.219 1.171 0.857", "O 0.643 -0.097 1.271", "Ge 0.072 3.028 2.332", "Ge -0.034 -1.325 -2.916", "O 0.193 1.719 -0.721", "O 1.579 2.163 -0.766", "O -2.730 -1.622 0.433", "O 2.714 -0.250 -0.346", "O -0.219 -2.542 0.865", "H -2.178 -0.001 0.569", "H 1.954 -0.311 0.311", "H -0.592 4.326 1.811", "H -0.544 2.749 3.724", "H 1.563 3.361 2.575", "H -0.472 -2.154 -4.138", "H 0.748 -0.090 -3.392", "H -1.271 -0.887 -2.120", "H 2.518 -0.916 -1.023", "H -3.285 -1.864 1.190", "H -1.859 -2.074 0.594", "H 2.084 1.302 -0.771", "H 0.877 -2.192 -2.026", "H 0.158 -2.814 0.014", "H 0.137 -1.609 1.016"]}, "run_times": ["search by a learned potential (OrbMol-v2) plus a model of solvation (25 atoms): 1,197 s on 32 vCPUs (AMD EPYC).", "convergence of saddles, with the descents to their ends, by B3LYP-D4 in C-PCM water, in PySCF, 3 runs (25 atoms): 573 to 1,352 s each on 8 vCPUs (AMD EPYC).", "relaxation of the lowest candidates by B3LYP-D4 in C-PCM water, in PySCF, 4 runs (25 atoms): 475 to 653 s each on 8 vCPUs (AMD EPYC).", "vibrations by B3LYP-D4 in C-PCM water, in PySCF, 8 runs (13 to 25 atoms): 135 to 1,412 s each on 16 vCPUs (AMD EPYC, Intel Xeon).", "search by a learned potential (OrbMol-v2) plus a model of solvation, 3 runs (12 to 13 atoms): 46 to 329 s each on 16 vCPUs (AMD EPYC, Intel Xeon).", "relaxation of the lowest candidates by B3LYP-D4 in C-PCM water, in PySCF, 5 runs (4 to 13 atoms): 19 to 197 s each on 4 vCPUs (AMD EPYC).", "vibrations by B3LYP-D4 in C-PCM water, in PySCF, 4 runs (4 to 12 atoms): 13 to 275 s each on 4 vCPUs (AMD EPYC, Intel Xeon).", "search by a learned potential (OrbMol-v2) plus a model of solvation, 2 runs (4 to 5 atoms): 15 to 60 s each on 4 vCPUs (AMD EPYC).", "def2-TZVPD single points in PySCF, in four functionals in SMD water, and in ωB97M-V also in C-PCM and a vacuum, 12 runs (4 to 25 atoms): 22 to 1,641 s each on 4 vCPUs (AMD EPYC, Intel Xeon)."]}